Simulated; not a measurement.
{"formula": "SrLaFeSnO6", "space_group": "Pc", "property": "electronic permittivity and Born charges", "method": {"name": "HSE06 perturbation theory, with the ions held, on the structure from r²SCAN+U (U = 2.5 eV on Fe), in its magnetic order", "program": "dft", "known_error": "In our tests of HSE06 on 15 magnetic insulators, beside four in which it gave no value or didn't finish, the electronic permittivity was typically 6% from the measured one, and no crystal's mean error was much over 10%, except in two compounds of Eu, whose values were 20 and 51% too high."}, "notes": ["The indices and the reflectance, at normal incidence, hold well below the gap and above the vibrations, and the polarisability is by Clausius and Mossotti's relation. A single permittivity is a mean over directions, and the single index and the reflectance follow from the mean electronic permittivity. The principal indices are listed lowest first, and the birefringence is their spread.", "Tensors have x along a and y in the plane of a and b, and a Born tensor is that of the atom at its site's listed position, with a row for each direction of the field. An element's sites are numbered in the structure's order.", "The structure's stability wasn't tested in HSE06.", "The values leave out spin–orbit coupling.", "The remaining notes are on the crystal's structure and ground state.", "In our tests on oxides, the gap in r²SCAN with a U missed measured ones by 0.5 eV on average, and was about as often too wide as too narrow.", "r²SCAN+U can choose the wrong magnetic order, or give one to a crystal that really has none."], "structure": {"cell": {"a": 5.644, "b": 5.68, "c": 9.771, "beta": 125.16}, "sites": [["Sr", "2a", 0, 0.2231, 0], ["La", "2a", 0.4846, 0.2874, 0.4993], ["Fe", "2a", 0.2445, 0.2481, 0.7504], ["Sn", "2a", 0.7441, 0.2466, 0.2498], ["O", "2a", 0.0064, 0.4708, 0.7877], ["O", "2a", 0.0783, 0.0371, 0.292], ["O", "2a", 0.4264, 0.4731, 0.2117], ["O", "2a", 0.4906, 0.0421, 0.7078], ["O", "2a", 0.5586, 0.2707, 0.9974], ["O", "2a", 0.9128, 0.236, 0.5016]], "relaxed_in": "r²SCAN+U (U = 2.5 eV on Fe)", "starting_structure": "a calculated one from the Materials Project"}, "values": {"electronic_permittivity": 4.45, "refractive_index": 2.11, "principal_refractive_indices": [2.102, 2.11, 2.119], "birefringence": 0.017, "reflectance_below_the_gap": 0.127, "electronic_polarisability_Å3_per_formula_unit": 16.4, "electronic_permittivity_tensor": [[4.49, 0, 0], [0, 4.45, 0], [0, 0, 4.42]], "born_charges_e": [{"site": "Sr", "mean": 2.51, "tensor": [[2.59, 0.11, -0.01], [0.06, 2.48, -0.01], [0.01, -0.02, 2.45]]}, {"site": "La", "mean": 4.17, "tensor": [[4.3, 0.25, -0.03], [0.27, 4.14, -0.04], [0.01, -0.06, 4.08]]}, {"site": "Fe", "mean": 4.02, "tensor": [[4.04, 0.14, -0.2], [-0.04, 4.0, 0.1], [0.07, 0.05, 4.03]]}, {"site": "Sn", "mean": 4.5, "tensor": [[4.5, 0.18, 0.28], [-0.08, 4.49, -0.08], [-0.15, -0.08, 4.51]]}, {"site": "O1", "mean": -2.52, "tensor": [[-2.79, 0.61, -0.2], [0.58, -2.65, -0.2], [-0.19, -0.16, -2.12]]}, {"site": "O2", "mean": -2.55, "tensor": [[-2.62, 0.52, -0.14], [0.59, -2.91, -0.35], [-0.16, -0.32, -2.1]]}, {"site": "O3", "mean": -2.52, "tensor": [[-2.69, 0.58, 0.26], [0.58, -2.71, 0.1], [0.3, 0.08, -2.15]]}, {"site": "O4", "mean": -2.54, "tensor": [[-2.72, 0.52, 0.2], [0.59, -2.79, 0.26], [0.26, 0.27, -2.12]]}, {"site": "O5", "mean": -2.52, "tensor": [[-1.94, 0.08, -0.09], [0.13, -2.29, -0.02], [-0.08, -0.03, -3.34]]}, {"site": "O6", "mean": -2.56, "tensor": [[-2.66, 0.12, -0.07], [0.15, -1.78, -0.03], [-0.08, -0.01, -3.24]]}]}, "ground_state": {"method": "r²SCAN+U", "program": "dft", "energy_above_hull_meV_per_atom": 24, "magnetic_order": "antiferromagnetic"}, "run_times": {"this_property": ["HSE06 single point (40 atoms, 12 k-points, spin-polarised): 80 s on 16 vCPUs (AMD EPYC).", "HSE06 DFPT permittivity and Born charges with their ground state (40 atoms, 12 k-points, further k-points of its own for the field's response, spin-polarised): 11 min on 32 vCPUs (AMD EPYC).", "Together these used 6.2 vCPU-hours."]}}